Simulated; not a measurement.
{"step": "Hf(NH3)(Cp)* → Hf(NH3)* + (Cp)*", "abbreviations": {"Cp": "cyclopentadienyl, C5H5"}, "face": "HfN(100)", "about": "Part of a network of reactions for the thermal atomic layer deposition of HfN on itself. The slab was cut from the crystal at rev-vdW-DF2's lattice (a = 4.529 Å), and is 6.9 Å thick, with its lowest 50% of atoms held and Hf and N outermost. In rev-vdW-DF2 it had the lowest surface energy of 6 endings with the film's own formula, of 6 low-index faces that aren't polar, each in its smallest cell. In rev-vdW-DF2's tests of this slab with Cl, CO and an adatom, a finer k-mesh than the energies' moved an energy of adsorption by up to 0.02 eV (1.1%), a wider cell (where the site was the same) by 0.01 eV (0.6%), and more held layers by 0.07 eV (3.0%), where the percentages are of those energies' mean size. Its low work function can bring the program's warning of density in the vacuum, but 7.5 Å more vacuum moved the energies of NH₃, NH₂ and Br by at most 0.001 eV (0.1% of their binding). Vibrations are taken on a rigid slab, so by the reduced mass the stretch of a bond to one of its N, other than H's, can be a quarter or more too low.", "method": "Plane-wave PAW DFT in our DFT code. rev-vdW-DF2 made the structures and vibrations, from starts that learned potentials proposed, and r²SCAN+rVV10, optB88-vdW and RPBE are single points on those structures. optB88-vdW is close kin to rev-vdW-DF2, so their agreement shows little, and RPBE has no dispersion, so it binds large fragments too weakly. A star marks what is adsorbed. Each fragment is alone in its cell on a clean face, where a film that grows is crowded and rough. Energies are electronic, with no zero-point energy unless they say so. The slab is Hf40N40, with its lowest 40 atoms held, in a cell of 1.03 nm² by 27.5 Å, with a dipole correction. Its k-mesh is 2×2 shifted for structures and 3×3 for energies, which are extrapolated from a Gaussian smearing of 0.2 eV. Each energy had a search for lower electronic states. rev-vdW-DF2's also tested for a magnet, and the other methods have spin only where it found one. Wavenumbers are with the slab held still, so by the reduced mass the stretch of a bond to one of its atoms is too low, by up to about half where that atom is much the lighter. Reactants and products are each at their lowest found, and apart, from runs that aren't among those timed here. Atoms count as bonded within 1.22 times the sum of their covalent radii plus 0.1 Å, and hollows of different stacking aren't told apart.", "search": "The learned potential PET-MAD began 32 scans, and refined the lowest, which it also tried at 24 other places. Another learned potential climbed from 32 copies of the lowest tops. DFT tried 1 of the lowest paths, and a lower one may exist. Moves between sites and conformers are taken to be faster than the step. One calculator jumped between all these structures, which is the likely cause of any warning on its trajectory's energy.", "known_errors": ["Against 15 barriers of small molecules on Ru, Rh, Ir and NiAl, derived from measurements (three are those of functionals that match molecular beams, one of them RPBE), the mean absolute error was 0.41 eV (46% of the mean size) in rev-vdW-DF2, 0.50 (55%) in r²SCAN+rVV10, 0.35 (39%) in optB88-vdW and 0.16 (18%) in RPBE. On average rev-vdW-DF2 put the 7 from the gas 0.56 eV (77%) too low, the 5 splittings on the surface 0.29 eV (31%) too low and the 3 recombinations 0.28 eV (22%) too high. In rev-vdW-DF2, 29 differences between them of over 0.2 eV (0.87 on average) were 58% off, and 86% had the right sign. So rev-vdW-DF2 missed our pass mark (0.2 eV and 25%, with differences under 50% off and 85% right in sign). RPBE met it. Trends between faces are barely tested. No measured case had a halogen, a precursor or a large ligand, or was on Mo or a silicide.", "In all 26 whole reactions that were checked against tabulated enthalpies (of metal halides, carbonyls and RuO₄), all four methods put the way from the gaseous precursor to the film too far uphill, by a mean 1.6 to 1.9 eV a molecule (47% to 57% of the mean size). Their spread doesn't show this error, and how it's shared among the steps is unknown.", "A random 162 steps were searched again on PET-MAD alone, about three times as hard and from another seed. In rev-vdW-DF2 its top was over 0.1 eV lower (about 14% of a typical barrier) in 24, and that much higher in 11. Only 10 of the lower ones were converged saddles that lead to the products, and those were at most 0.5 eV lower.", "As a test of the program alone, VASP made r²SCAN+rVV10 single points on the same structures for 1099 steps of smaller fragments without spin. Its barriers differed from our DFT code's by a mean 0.004 eV (0.6% of their mean size), and by at most 0.03."], "outcome": "On the lowest proposed path DFT couldn't converge this step's saddle, so the barrier is only an estimate, which may be too high or too low. The top is no stationary point: DFT relaxed it with its reacting coordinates held where PET-MAD's path was highest, and with springs on any other bond within the adsorbate that was about to part. Its distances from the slab were held too, as a first relaxation slid away from that point or was otherwise unsound. ", "reaction_energy_eV": {"rev-vdW-DF2": 0.83, "r²SCAN+rVV10": 0.61, "optB88-vdW": 0.7, "RPBE": 0.83, "range": "0.22 eV, 30% of their mean size (0.22 eV without RPBE)", "signs": "agree"}, "in_rev-vdW-DF2": {"apart": {"Hf(NH3)(Cp)*": "Hf to 4 Hf and 1 N; C to 1 Hf; H to 1 Hf", "Hf(NH3)*": "Hf to 4 Hf and 1 N", "(Cp)*": "C to 1 Hf (×2)"}, "at_the_top": {"bonds_to_the_slab_Å": {"Hf1–N(s)": [2.12], "Hf1–Hf(s)": [3.06, 3.07, 3.16, 3.16]}, "own_bonds_Å": {"C2–C4": 1.42, "C4–C6": 1.41, "C6–C8": 1.42, "C2–C10": 1.43, "C8–C10": 1.41, "Hf1–N12": 2.32}, "bader_charge_e": -0.15, "bader_charges_e": {"Hf1": 0.62, "C2": -0.17, "C4": -0.1, "C6": -0.09, "C8": -0.12, "C10": -0.14, "N12": -1.16}, "work_function_eV": {"clean": 2.87, "with_it": 3.21}, "d_band_centre_of_the_bonded_atoms_when_clean_eV": 1.44, "moment_of_the_cell_μB": 1.29, "largest_move_of_a_slab_atom_Å": 0.13, "wavenumbers_cm-1": "34i 35 48 62 71 80 100 106 133 144 147 208 354 486 552 580 601 631 640 699 782 809 829 834 964 989 1033 1040 1126 1216 1244 1321 1342 1409 1425 1554 1584 3018 3040 3088 3100 3112 3125 3341 3426", "structure_Å": "Hf1 0.00 0.00 2.04; C2 -0.13 3.56 2.88; H3 0.50 3.48 1.99; C4 0.35 3.94 4.15; H5 1.36 4.28 4.37; C6 -0.71 3.83 5.07; H7 -0.67 4.07 6.13; C8 -1.86 3.36 4.37; H9 -2.84 3.20 4.80; C10 -1.51 3.20 3.01; H11 -2.16 2.79 2.24; N12 -0.05 0.64 4.26; H13 -0.15 -0.06 5.00; H14 0.79 1.20 4.49; H15 -0.82 1.33 4.38; Hf(s) 1.07 1.94 -0.08; Hf(s) 2.09 -1.14 -0.04; Hf(s) -2.02 0.92 -0.07; Hf(s) -0.99 -2.16 -0.04; N(s) 0.04 -0.11 -0.07"}}, "run_times": ["a search for a fragment's poses with the learned potential PET-MAD (95 atoms): 707 s on 16 vCPUs (AMD EPYC).", "a search for a step's saddles with the learned potential PET-MAD (95 atoms): 2,570 s on 16 vCPUs (AMD EPYC).", "rev-vdW-DF2 search for a saddle and its ends in our DFT code, with the learned potential PET-MAD choosing the steps (95 atoms): 6,011 s on 16 vCPUs (AMD EPYC).", "rev-vdW-DF2 relaxation of a slab in our DFT code (80 atoms): 41 s on 16 vCPUs (AMD EPYC).", "rev-vdW-DF2 single point on a slab in our DFT code, with a search for lower electronic states, 3 runs (80 to 95 atoms): 36 to 808 s each on 16 vCPUs (AMD EPYC).", "r²SCAN+rVV10 single point on a slab in our DFT code, with a search for lower electronic states, 2 runs (80 to 95 atoms): 328 to 1,424 s each on 16 vCPUs (AMD EPYC, Intel Xeon).", "optB88-vdW single point on a slab in our DFT code, with a search for lower electronic states, 2 runs (80 to 95 atoms): 99 to 434 s each on 16 vCPUs (AMD EPYC, Intel Xeon).", "RPBE single point on a slab in our DFT code, with a search for lower electronic states, 2 runs (80 to 95 atoms): 116 to 670 s each on 16 vCPUs (Intel Xeon).", "searches for saddles and their ends with a learned potential, and not DFT (95 atoms): 70 s on one shared H100.", "rev-vdW-DF2 relaxation of a held top in our DFT code, with the learned potential PET-MAD choosing the steps (95 atoms): 436 s on 16 vCPUs (Intel Xeon).", "rev-vdW-DF2 force constants of an adsorbate by finite differences in our DFT code, 3 runs (95 atoms): 2,036 to 2,403 s each on 16 vCPUs (Intel Xeon)."]}